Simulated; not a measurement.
{"title": "First ligand exchange, on GaN(10-10), with one NH₂ on each top Ga and one H on each top N: ZnEt₂ binds at N–H and loses Et as C₂H₆", "sort": "first ligand exchange", "process": "Steps of this sort occur in a precursor's half-cycle of atomic layer deposition. These molecules and this surface are one of many combinations that were calculated for comparison, and need not be a working process.", "equation": "N–H* + ZnEt₂ → N–ZnEt* + C₂H₆", "notation": "A star marks what is bound to the surface. Et is ethyl.", "surface": "GaN(10-10), with one NH₂ on each top Ga and one H on each top N", "molecules": ["ZnEt₂, diethylzinc (DEZ)", "C₂H₆, ethane"], "series": [{"series": "on several surfaces: ZnEt₂ binds at X–H and loses Et as C₂H₆", "what_changes": "the surface", "here": "GaN(10-10), with one NH₂ on each top Ga and one H on each top N"}], "method": {"slab": "The slab was cut from the bulk crystal, with 4 bilayers and the same ending on its back. That and the lowest 2 bilayers are held. The best arrangements from annealing with the learned potential PET-MAD-S were at most 0.01 eV lower in DFT. The cell has r²SCAN+rVV10's own lattice constants. For this record DFT relaxed all but the 72 held atoms of the slab's 144 (Ga₄₈N₆₀H₃₆), in a periodic cell of 10.85 by 10.35 Å at 118° (0.99 nm²) that is 30 Å high. Any DFT that went into making the slab beforehand, as for its lattice constants, was done in our DFT code, another plane-wave PAW code.", "dft": "Plane-wave PAW DFT in VASP 6.6.1, with a cutoff of 500 eV, the Γ point alone, Gaussian smearing of 0.01 eV and a dipole correction. Each gas is one molecule in a box, at the same cutoff. The PAW datasets are VASP's C_GW_new, Ga_d, H_GW, N_GW_new and Zn_GW, whose projectors are applied in real space on slabs. Structures were converged on r²SCAN+rVV10's own forces, to 0.03 eV/Å unless a doubt says otherwise, by our optimiser, in which a learned potential only chooses the next point. Each energy is then a single point from a fresh start, with its total moment held at a whole number. Where a closed shell on a slab had orbitals that polarise easily, or a narrow gap, a start with opposed moments was tried too, and a triplet if that won, if the gap was narrow or, in r²SCAN+rVV10, if one atom had filled and empty levels close together. A molecule with a small gap was tried at other total moments. Other methods began from r²SCAN+rVV10's moments, and on a slab kept an open shell's total. The lowest state is given, and that search can miss a lower one. The values in HSE06-D3(BJ), rev-vdW-DF2 and RPBE are such single points on r²SCAN+rVV10's structures, and not those methods' own minima or saddles. RPBE has no dispersion term, so can put a state that dispersion binds, as it does a large adsorbed molecule, far too high. Short launches in RPBE start each run, seed its spins, and print the charges of r²SCAN+rVV10's orbitals, which they then hold still. Their energies and forces, of which VASP can warn, aren't used.", "search": "Paths were searched with the potential PET-MAD (PET-MAD-S 1.6, learned from r²SCAN without spin), with D3(BJ) added. From 28 choices of reacting atoms it relaxed 252 poses with the bonds half made, tried to climb from 33 of them to saddles, and drove the bonds from 20 other starts, and found 43 paths, repeats included. The choices were of these sorts: at an NH₂ bonded to one Ga, with that group's own hydrogen; at an NH bonded to three Ga, with that group's own hydrogen; at an NH₂ bonded to one Ga, with the proton of a neighbour, an NH₂ bonded to one Ga; at an NH bonded to three Ga, with the proton of a neighbour, an NH₂ bonded to one Ga; at an NH₂ bonded to one Ga, with the proton of a neighbour, an NH bonded to three Ga; at an NH bonded to three Ga, with that group's own hydrogen, from a start that also touches an NH₂ bonded to one Ga; at an NH₂ bonded to one Ga, with that group's own hydrogen, from a start that also touches an NH bonded to three Ga; at an NH₂ bonded to one Ga, with that group's own hydrogen, from a start that also touches an NH₂ bonded to one Ga; and 1 more. A second learned potential made 192 further searches for saddles and relaxed 200 poses of the adsorbed gas. 5 of the lowest paths were then tried in DFT. The record gives one that runs downhill from the gas if there is one, and otherwise the lowest, preferring those without side reactions. Each saddle has a negative curvature in DFT, and was followed down on both sides. A lower path, or another reaction altogether, may exist. Any barrier between the gas and the path's start wasn't searched for in DFT.", "zero_point_terms": "They are harmonic, from the vibrations of 19 atoms at and around the reacting bonds, with all the others held. Each is for r²SCAN+rVV10's own states, and needn't suit a method whose value is between others. None is given for a value whose free molecule isn't wholly among those atoms. DFT's are from central differences of 0.03 Å, which soften the turning of an X–H, so that a free H₂'s or HF's reads up to about 200i cm⁻¹. "}, "known_errors": ["This sort of step missed our check against measurements. Against 4 measured apparent activation energies, of silanes with silica's OH and of water with Al–CH₃, with zero-point terms added, r²SCAN+rVV10 was off by 0.27 eV on average (31% of their mean size), and too low in 2. On the same structures the error was 0.26 eV (30%) in HSE06-D3(BJ), 0.28 eV (33%) in rev-vdW-DF2, 0.48 eV (56%) in RPBE. Of 5 differences over 0.3 eV between those cases, r²SCAN+rVV10 had the right sign in 3, and was off by 0.45 eV (55%) on average. One reference was measured in supercritical CO₂, and one is our slope through two measured rates. No barrier of a metal precursor, or on a nitride, was checked. As a rough test of energies, one molecule's ligand exchanges in r²SCAN+rVV10 released this share of a whole cycle's measured heat, which includes the film's condensation: 72% for Al₂O₃. These checks, and any counts of repeated searches, are from calculations in our DFT code, another code. On our DFT code's structures for 81 cases, VASP's barriers and energies differed from that code's by a mean 0.016 eV in r²SCAN+rVV10 (1.4% of their mean size), by 0.009 eV or less in HSE06-D3(BJ) and RPBE (under 1%), and by 0.031 eV in rev-vdW-DF2 (3%). In the 38 quickest of 64 cases that were repeated whole, r²SCAN+rVV10's values differed by a median 0.013 eV (1%). But three of those searches ended with another path or site, and had values up to fourfold, or 1.5 eV, apart.", "In 97 random steps of this kind, searched with one potential, a second search with twice the tries found a path more than 0.1 eV lower, or one with no barrier, in 16, where barriers averaged 0.9 eV. Three slower ones hadn't ended, and neither search can find a mechanism that wasn't among its routes.", "In our DFT code, a finer k-mesh moved barriers and reaction energies by under 0.01 eV on average (under 1%), and by 0.17 eV at most.", "Energies are electronic ones, extrapolated to no smearing, with no zero-point, thermal or entropy terms and no spin–orbit coupling. They hold for this slab and coverage, and the slab's size wasn't varied for this case."], "reacting_bonds": {"site_and_mechanism": "at an NH₂ bonded to one Ga, with the proton of a neighbour, an NH₂ bonded to one Ga", "bonds_to_form": ["H101–C147", "Zn145–N109"], "bonds_to_break": ["N100–H101", "Zn145–C147"]}, "outcome": "One saddle was found on the path.", "values": [{"quantity": "barrier", "definition": "The energy of the saddle less that of the path's start.", "eV": {"r²SCAN+rVV10": 0.86, "HSE06-D3(BJ)": 0.89, "rev-vdW-DF2": 0.83, "RPBE": 0.84}, "agreement": "The slab's 3 methods with dispersion span 0.06 eV, or 7% of r²SCAN+rVV10's value.", "zero_point_term_to_add_eV": {"r²SCAN+rVV10": -0.12}}, {"quantity": "saddle's energy from the gas", "definition": "The energy of the saddle less that of the reactants apart. It's negative where the saddle lies below the gas's level.", "eV": {"r²SCAN+rVV10": -0.02, "HSE06-D3(BJ)": 0.02, "rev-vdW-DF2": 0.32, "RPBE": 1.63}, "agreement": "The slab's 3 methods with dispersion lie on both sides of zero, and span 0.34 eV."}, {"quantity": "reverse barrier", "definition": "The energy of the saddle less that of the path's end.", "eV": {"r²SCAN+rVV10": 1.48, "HSE06-D3(BJ)": 1.5, "rev-vdW-DF2": 1.5, "RPBE": 1.69}, "agreement": "The slab's 3 methods with dispersion span 0.02 eV, or 1% of r²SCAN+rVV10's value.", "zero_point_term_to_add_eV": {"r²SCAN+rVV10": -0.12}}, {"quantity": "largest rise", "definition": "Each method's own largest rise from one state to a later one, between the reactants and the products, among the states that it calculated. In r²SCAN+rVV10 it's from the path's start to the saddle.", "eV": {"r²SCAN+rVV10": 0.86, "HSE06-D3(BJ)": 0.89, "rev-vdW-DF2": 0.83, "RPBE": 1.63}, "agreement": "The slab's 3 methods with dispersion span 0.06 eV, or 7% of r²SCAN+rVV10's value.", "zero_point_term_to_add_eV": {"r²SCAN+rVV10": -0.12}}, {"quantity": "adsorption energy", "definition": "The energy of the path's start less that of the reactants apart. It's negative where the gas binds, before it reacts. Only places near the reacting sites were searched.", "eV": {"r²SCAN+rVV10": -0.88, "HSE06-D3(BJ)": -0.88, "rev-vdW-DF2": -0.51, "RPBE": 0.8}, "agreement": "The slab's 3 methods with dispersion agree on the sign, and span 0.37 eV, or 42% of r²SCAN+rVV10's value. RPBE, without dispersion, has the opposite sign to r²SCAN+rVV10."}, {"quantity": "reaction energy", "definition": "The energy of the products apart less that of the reactants apart. It's negative where the step releases energy. The surface after was relaxed from this path's end, and may not be in its lowest form.", "eV": {"r²SCAN+rVV10": -1.2, "HSE06-D3(BJ)": -1.19, "rev-vdW-DF2": -0.95, "RPBE": -0.28}, "agreement": "The slab's 3 methods with dispersion agree on the sign, and span 0.25 eV, or 21% of r²SCAN+rVV10's value. RPBE, without dispersion, has the same sign as r²SCAN+rVV10."}, {"quantity": "reaction energy to the lowest product found", "definition": "The same equation's energy, to the lowest product of a separate search over sites and conformers, which a learned potential proposed and DFT relaxed. No path to that product was calculated. This case's series take this value. Its route or site, before it relaxed: at an NH₂ bonded to one Ga, with the proton of a neighbour, an NH bonded to three Ga. In it N96 is bonded to Ga74, Ga77, Ga90 and Zn145; N109 is bonded to H110, H111, Ga89 and Zn145; Zn145 is bonded to C147, N96 and N109.", "eV": {"r²SCAN+rVV10": -1.61, "HSE06-D3(BJ)": -1.62, "rev-vdW-DF2": -1.33, "RPBE": -0.68}, "agreement": "The slab's 3 methods with dispersion agree on the sign, and span 0.29 eV, or 18% of r²SCAN+rVV10's value. RPBE, without dispersion, has the same sign as r²SCAN+rVV10."}, {"quantity": "reaction energy before anything leaves", "definition": "The energy of the path's end less that of the reactants apart.", "eV": {"r²SCAN+rVV10": -1.5, "HSE06-D3(BJ)": -1.49, "rev-vdW-DF2": -1.17, "RPBE": -0.05}, "agreement": "The slab's 3 methods with dispersion agree on the sign, and span 0.33 eV, or 22% of r²SCAN+rVV10's value. RPBE, without dispersion, has the same sign as r²SCAN+rVV10."}, {"quantity": "desorption energy of what leaves", "definition": "The energy of the products apart less that of the path's end. It includes the surface's relaxation afterwards, and no barrier to it was searched for.", "eV": {"r²SCAN+rVV10": 0.3, "HSE06-D3(BJ)": 0.29, "rev-vdW-DF2": 0.22, "RPBE": -0.23}, "agreement": "The slab's 3 methods with dispersion agree on the sign, and span 0.08 eV, or 27% of r²SCAN+rVV10's value. RPBE, without dispersion, has the opposite sign to r²SCAN+rVV10.", "zero_point_term_to_add_eV": {"r²SCAN+rVV10": -0.02}}], "rate_constants": {"about": "log₁₀ of rates in s⁻¹ over one saddle at one site, by harmonic transition-state theory. Each takes its method's energies, and r²SCAN+rVV10's quantum vibrations of the atoms that the zero-point terms cover, with those under 50 cm⁻¹ raised to that. The spread is that of the methods with dispersion. It isn't the whole error, since tunnelling, other paths, anharmonic motion and the other atoms' entropy are left out. None is given where a barrier is too low for the theory, or from a molecule that the method binds by under 3kT. They haven't been checked against measurements, and aren't rates of growth or etching.", "tables": [{"of": "From the path's start over the saddle. The molecule can desorb instead, so this doesn't rank gases by how readily they react.", "rates": [{"celsius": 100, "log10_per_second": {"r²SCAN+rVV10": 2.5, "HSE06-D3(BJ)": 2.1, "rev-vdW-DF2": 2.9, "RPBE": null}, "spread_in_decades": 0.8}, {"celsius": 200, "log10_per_second": {"r²SCAN+rVV10": 4.6, "HSE06-D3(BJ)": 4.3, "rev-vdW-DF2": 5.0, "RPBE": null}, "spread_in_decades": 0.7}, {"celsius": 300, "log10_per_second": {"r²SCAN+rVV10": 6.0, "HSE06-D3(BJ)": 5.8, "rev-vdW-DF2": 6.3, "RPBE": null}, "spread_in_decades": 0.5}, {"celsius": 400, "log10_per_second": {"r²SCAN+rVV10": 7.0, "HSE06-D3(BJ)": 6.8, "rev-vdW-DF2": 7.3, "RPBE": null}, "spread_in_decades": 0.5}]}, {"of": "Backwards from the path's end over the saddle. The molecule can desorb instead, so this doesn't rank gases by how readily they react.", "rates": [{"celsius": 100, "log10_per_second": {"r²SCAN+rVV10": -7.1, "HSE06-D3(BJ)": -7.4, "rev-vdW-DF2": -7.3, "RPBE": null}, "spread_in_decades": 0.3}, {"celsius": 200, "log10_per_second": {"r²SCAN+rVV10": -3.2, "HSE06-D3(BJ)": -3.5, "rev-vdW-DF2": -3.5, "RPBE": null}, "spread_in_decades": 0.3}, {"celsius": 300, "log10_per_second": {"r²SCAN+rVV10": -0.7, "HSE06-D3(BJ)": -1.0, "rev-vdW-DF2": -0.9, "RPBE": null}, "spread_in_decades": 0.3}, {"celsius": 400, "log10_per_second": {"r²SCAN+rVV10": 1.0, "HSE06-D3(BJ)": 0.8, "rev-vdW-DF2": 0.9, "RPBE": null}, "spread_in_decades": 0.2}]}]}, "notes": ["DFT's first path began with a bond already parted or formed, and the way there raised its top to +0.64 eV from the reactants apart in r²SCAN+rVV10. It then tried the proposed paths that start whole and whose saddles lay below that. This record gives the second path. The first's last energy is -1.39 eV.", "HSE06-D3(BJ)'s exact exchange is on VASP's coarser grid (PRECFOCK = Fast). "], "states": {"about": "All of these are r²SCAN+rVV10's, unless a key names another method. An atom's number is its place in the cell, and a bonded neighbour is any atom within about 1.3 times the sum of the covalent radii, which at a saddle can be a mere contact. Energies count from the surface before the step, with any arriving gas far away. An imaginary wavenumber is from DFT's curvature along a direction that the optimiser's model gave, so its size is roughly a lower limit. Stiff vibrations are the harmonic ones above 1300 cm⁻¹, of the atoms around the reacting bonds alone. A slab's gap and edges are those of the whole thin slab at its k-points, surface states and underside included, so they aren't the material's own. Where a molecule has no bound empty level, its LUMO is a state of its box. The dipole is the whole cell's, and is positive where its positive end is on top. Bader's charges are from VASP's smooth valence density, in basins that critic2 found, and in tests lay up to 0.23 e from those of our DFT code (about 6% of Si's, and 10% of H's). ", "in_order": [{"state": "the surface before the step", "is": "a minimum", "lengths_Å": {"N100–H101": 1.02}, "stiff_vibrations_per_cm": [1562, 1585, 3395, 3404, 3513, 3514], "bonded_neighbours_Å": {"N100": "H101 1.02, H102 1.02, Ga86 1.89", "H101": "N100 1.02", "N109": "H110 1.02, H111 1.02, Ga89 1.89"}, "bader_charges_e": {"N100": -1.42, "H101": 0.41, "N109": -1.42}, "gap_eV": {"r²SCAN+rVV10": 2.56, "HSE06-D3(BJ)": 3.57}, "band_edges_from_the_vacuum_eV": {"r²SCAN+rVV10": {"highest_filled": -5.08, "lowest_empty": -2.52}, "HSE06-D3(BJ)": {"highest_filled": -5.72, "lowest_empty": -2.15}}, "dipole_e_Å": 0.31}, {"state": "the arriving gas", "is": "a molecule of ZnC₄H₁₀", "lengths_Å": {"Zn145–C147": 1.93}, "bonded_neighbours_Å": {"Zn145": "C147 1.93, C154 1.93", "C147": "H151 1.10, H152 1.10, C146 1.53, Zn145 1.93"}, "bader_charges_e": {"Zn145": 0.74, "C147": -0.27}, "homo_lumo_gap_eV": {"r²SCAN+rVV10": 5.14, "HSE06-D3(BJ)": 5.56}}, {"state": "the path's start", "is": "a minimum", "energy_eV": -0.88, "lengths_Å": {"H101–C147": 2.72, "Zn145–N109": 2.2, "N100–H101": 1.02, "Zn145–C147": 2.01}, "bonded_neighbours_Å": {"N100": "H102 1.02, H101 1.02, Ga86 1.91, Zn145 2.25", "H101": "N100 1.02", "N109": "H110 1.02, H111 1.02, Ga89 1.90, Zn145 2.20", "Zn145": "C154 2.00, C147 2.01, N109 2.20, N100 2.25", "C147": "H152 1.10, H151 1.10, C146 1.53, Zn145 2.01"}, "bader_charges_e": {"N100": -1.38, "H101": 0.43, "N109": -1.39, "Zn145": 0.88, "C147": -0.23, "sum over the atoms from the gas": -0.14}, "gap_eV": {"r²SCAN+rVV10": 1.33, "HSE06-D3(BJ)": 2.22}, "dipole_e_Å": -0.28, "other_bonds_since_the_reactants": "N100–Zn145 formed"}, {"state": "the saddle", "is": "a saddle", "energy_eV": -0.02, "lengths_Å": {"H101–C147": 1.47, "Zn145–N109": 2.07, "N100–H101": 1.29, "Zn145–C147": 2.27}, "angles_deg": {"N100–H101–C147": 170, "Zn145–C147–H101": 53, "C147–Zn145–N109": 97}, "imaginary_wavenumber_per_cm": 1331, "bonded_neighbours_Å": {"N100": "H102 1.02, H101 1.29, Ga86 1.87, Zn145 2.11", "H101": "N100 1.29, Zn145 1.82", "N109": "H110 1.02, H111 1.02, Ga89 1.93, Zn145 2.07", "Zn145": "H101 1.82, C154 1.97, C147 2.27, N109 2.07, N100 2.11", "C147": "H152 1.10, H151 1.10, C146 1.53, Zn145 2.27"}, "bader_charges_e": {"N100": -1.44, "H101": 0.37, "N109": -1.4, "Zn145": 0.96, "C147": -0.3}, "gap_eV": {"r²SCAN+rVV10": 1.59, "HSE06-D3(BJ)": 2.45}, "dipole_e_Å": -0.05}, {"state": "the path's end", "is": "a minimum", "energy_eV": -1.5, "lengths_Å": {"H101–C147": 1.09, "Zn145–N109": 2.11, "N100–H101": 3.34, "Zn145–C147": 3.28}, "bonded_neighbours_Å": {"N100": "H102 1.01, Ga86 1.86, Zn145 1.87", "H101": "C147 1.09", "N109": "H110 1.02, H111 1.02, Ga89 1.93, Zn145 2.11", "Zn145": "N100 1.87, N109 2.11, C154 1.96", "C147": "H152 1.09, H101 1.09, H151 1.10, C146 1.52"}, "bader_charges_e": {"N100": -1.46, "H101": 0.0, "N109": -1.4, "Zn145": 0.92, "C147": 0.0}, "gap_eV": {"r²SCAN+rVV10": 2.24, "HSE06-D3(BJ)": 3.21}, "dipole_e_Å": 0.14, "other_bonds_since_the_reactants": "N100–Zn145 formed"}, {"state": "the surface after the step", "is": "a minimum", "lengths_Å": {"Zn145–N109": 2.11}, "stiff_vibrations_per_cm": [1442, 1582, 2985, 3027, 3349, 3470, 3512], "bonded_neighbours_Å": {"N100": "H102 1.01, Ga86 1.86, Zn145 1.87", "N109": "H110 1.02, H111 1.02, Ga89 1.93, Zn145 2.11", "Zn145": "N100 1.87, N109 2.11, C154 1.96"}, "bader_charges_e": {"N100": -1.47, "N109": -1.4, "Zn145": 0.91}, "gap_eV": {"r²SCAN+rVV10": 2.24, "HSE06-D3(BJ)": 3.2}, "band_edges_from_the_vacuum_eV": {"r²SCAN+rVV10": {"highest_filled": -5.13, "lowest_empty": -2.89}, "HSE06-D3(BJ)": {"highest_filled": -5.73, "lowest_empty": -2.53}}, "dipole_e_Å": 0.1, "other_bonds_since_the_reactants": "N100–Zn145 formed"}, {"state": "the leaving gas", "is": "a molecule of C₂H₆", "lengths_Å": {"H101–C147": 1.09}, "bonded_neighbours_Å": {"H101": "C147 1.09", "C147": "H101 1.09, H151 1.09, H152 1.09, C146 1.52"}, "bader_charges_e": {"H101": -0.01, "C147": 0.11}, "homo_lumo_gap_eV": {"r²SCAN+rVV10": 8.34, "HSE06-D3(BJ)": 8.75}}]}, "structures": {"about": "Positions in Å of the reacting groups and the atoms that hold them, with the vacuum along +z. The slab is periodic in its plane, so two bonded atoms may be printed a cell apart. The minima and saddles are r²SCAN+rVV10's.", "the path's start": "Ga86 0.17 3.01 17.59; Ga89 -2.65 1.50 17.58; N100 0.44 2.48 19.41; H101 0.27 3.28 20.03; H102 1.39 2.19 19.59; N109 -2.55 1.06 19.43; H110 -3.11 1.73 19.96; H111 -3.01 0.16 19.59; Zn145 -0.80 1.17 20.75; C146 -1.80 3.94 21.32; C147 -1.48 2.60 21.99; H148 -2.38 4.63 21.95; H149 -0.90 4.50 21.04; H150 -2.38 3.82 20.39; H151 -2.40 2.20 22.45; H152 -0.81 2.77 22.84; C153 -1.30 -1.62 21.29; C154 -0.13 -0.71 20.87; H155 -2.05 -1.72 20.49; H156 -1.01 -2.65 21.57; H157 -1.83 -1.21 22.15; H158 0.64 -0.75 21.65; H159 0.36 -1.11 19.97", "the saddle": "Ga86 0.19 2.99 17.65; Ga89 -2.64 1.51 17.56; N100 0.46 2.34 19.38; H101 -0.14 2.66 20.47; H102 1.44 2.22 19.61; N109 -2.53 1.08 19.44; H110 -3.01 1.83 19.95; H111 -3.09 0.24 19.61; Zn145 -0.71 0.93 20.43; C146 -1.67 4.07 21.30; C147 -0.93 2.79 21.71; H148 -2.20 4.57 22.12; H149 -0.97 4.80 20.87; H150 -2.42 3.88 20.52; H151 -1.62 2.13 22.26; H152 -0.14 3.02 22.43; C153 -1.50 -1.74 21.31; C154 -0.26 -0.87 21.09; H155 -2.07 -1.90 20.38; H156 -1.28 -2.74 21.71; H157 -2.20 -1.27 22.01; H158 0.28 -0.77 22.04; H159 0.45 -1.35 20.41", "the path's end": "Ga86 0.18 2.96 17.67; Ga89 -2.64 1.51 17.55; N100 0.43 2.24 19.36; H101 -0.55 2.76 22.51; H102 1.38 2.33 19.71; N109 -2.46 1.06 19.42; H110 -2.84 1.84 19.96; H111 -3.06 0.26 19.63; Zn145 -0.51 0.85 20.20; C146 -1.95 4.03 21.45; C147 -1.63 2.95 22.47; H148 -3.03 4.19 21.35; H149 -1.50 4.98 21.72; H150 -1.55 3.76 20.46; H151 -2.12 2.00 22.23; H152 -1.96 3.23 23.47; C153 -1.68 -1.57 21.38; C154 -0.41 -0.73 21.36; H155 -1.98 -1.92 20.38; H156 -1.59 -2.47 22.01; H157 -2.53 -1.00 21.77; H158 -0.17 -0.40 22.37; H159 0.46 -1.35 21.06"}, "run_times": ["search for the step's paths with the learned potential PET-MAD and D3(BJ) (159 atoms): 7,071 s on 16 vCPUs (AMD EPYC).", "first guesses at the step's saddles with the learned potential PET-MAD and D3(BJ) (159 atoms): 652 s on 16 vCPUs (AMD EPYC).", "searches for saddles and their ends with a learned potential, and not DFT, 3 runs (159 atoms): 43 to 140 s each on one shared H100.", "turning groups about their bonds, with no energies: 4 s on 4 vCPUs (AMD EPYC).", "relaxations with a learned potential, and not DFT, 2 runs (151 to 159 atoms): 28 to 30 s each on one shared H100.", "checks of the proposed structures with the learned potential PET-MAD and D3(BJ), 2 runs (159 atoms): 46 to 320 s each on 8 vCPUs (Intel Xeon).", "r²SCAN+rVV10 relaxation in VASP, with the learned potential PET-MAD choosing the steps, 11 runs (144 to 159 atoms): 420 to 2,023 s each on 32 vCPUs (AMD EPYC, Intel Xeon).", "r²SCAN+rVV10 single point in VASP, after a rough start in RPBE, 20 runs (144 to 159 atoms): 360 to 3,569 s each on 32 vCPUs (AMD EPYC, Intel Xeon).", "r²SCAN+rVV10 relaxation of a molecule in VASP, with the learned potential PET-MAD choosing the steps, 7 runs (8 to 15 atoms): 96 to 7,446 s each on 8 vCPUs (AMD EPYC, Intel Xeon).", "r²SCAN+rVV10 single point of a molecule in VASP, after a rough start in RPBE, 5 runs (8 to 15 atoms): 104 to 295 s each on 8 vCPUs (AMD EPYC, Intel Xeon).", "r²SCAN+rVV10 search for saddles and their ends in VASP, with the learned potential PET-MAD choosing the steps, 4 runs (159 atoms): 8,708 to 50,130 s each on 32 vCPUs (AMD EPYC, Intel Xeon).", "search for the lowest product with the learned potential PET-MAD and D3(BJ) (159 atoms): 629 s on 16 vCPUs (Intel Xeon).", "relaxations with the learned potential PET-MAD and D3(BJ) (151 atoms): 75 s on 16 vCPUs (Intel Xeon).", "rev-vdW-DF2 single point in VASP, after a rough start in RPBE, 11 runs (144 to 159 atoms): 317 to 540 s each on 16 vCPUs (AMD EPYC, Intel Xeon).", "RPBE single point in VASP, after a rough start in RPBE, 11 runs (144 to 159 atoms): 325 to 477 s each on 16 vCPUs (AMD EPYC, Intel Xeon).", "HSE06-D3(BJ) single point in VASP, after a rough start in RPBE, 11 runs (144 to 159 atoms): 767 to 1,232 s each on 32 vCPUs (AMD EPYC, Intel Xeon).", "rev-vdW-DF2 single point of a molecule in VASP, after a rough start in RPBE, 3 runs (8 to 15 atoms): 39 to 184 s each on 8 vCPUs (AMD EPYC, Intel Xeon).", "RPBE single point of a molecule in VASP, after a rough start in RPBE, 3 runs (8 to 15 atoms): 20 to 129 s each on 8 vCPUs (AMD EPYC, Intel Xeon).", "HSE06-D3(BJ) single point of a molecule in VASP, after a rough start in RPBE, 3 runs (8 to 15 atoms): 24 to 168 s each on 8 vCPUs (AMD EPYC, Intel Xeon).", "r²SCAN+rVV10 force constants by finite differences in VASP, 11 runs (144 to 159 atoms): 5,758 to 20,738 s each on 32 vCPUs (AMD EPYC, Intel Xeon).", "r²SCAN+rVV10 force constants by finite differences in VASP, 4 runs (8 to 15 atoms): 1,238 to 8,882 s each on 8 vCPUs (AMD EPYC, Intel Xeon)."]}